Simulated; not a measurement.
{"formula": "MnPS3", "space_group": "P-31m", "property": "refractive index and optical absorption", "method": {"name": "r²SCAN+rVV10 by independent particles, moved to HSE06's gap, without excitons, local fields, phonons or spin–orbit coupling", "program": "dft", "known_error": "We have no test on magnets, and in our tests on 54 other crystals with direct gaps over 1.2 eV, it missed the refractive index measured below the gap by 3% on average."}, "notes": ["In a magnet one shift for all transitions is crude, and those within an ion's own shell, which colour many such crystals, are missing. Local fields would lower the index and the absorption most for light polarised perpendicular to its layers. In our tests on four layered semiconductors, that index less the one within the layers was 0.2 to 0.6 too high, so a large birefringence may be half the real one, and a small one many times too small or of the wrong sign.", "The onsets share the error of HSE06's gap. In our tests on eight chalcogenides of divalent manganese, HSE06 missed the measured gap by 0.3 eV on average, and was about 1 eV too narrow in the one oxide.", "The remaining notes are on the crystal's structure and ground state.", "Without a U, the gap in r²SCAN+rVV10 of a compound with moments on an open d shell can be several times too narrow.", "r²SCAN+rVV10 can choose the wrong magnetic order, or give one to a crystal that really has none."], "values": {"refractive_index_at_long_wavelengths": 2.44, "electronic_permittivity": 5.96, "refractive_index_at_589_nm": 2.57, "refractive_index_at_589_nm_by_polarisation": {"across c": 2.69, "along c": 2.31}, "birefringence_at_long_wavelengths": 0.319, "birefringence_at_589_nm": 0.381, "abbe_number": 14, "onset_of_direct_absorption_at_1_per_μm_eV": 3.07, "onset_above_band_gap_eV": 0.13, "onset_of_direct_absorption_at_10_per_μm_eV": 3.64, "direct_absorption_at_589_nm_per_μm": 0, "efficiency_of_an_ideal_solar_cell_0.5_μm_thick_by_direct_absorption_percent": 4.1}, "structure": {"cell": {"a": 6.029, "c": 6.502}, "sites": [["Mn", "2c", "1/3", "2/3", 0], ["P", "2e", 0, 0, 0.1691], ["S", "6k", 0.3257, 0, 0.2486]], "relaxed_in": "r²SCAN+rVV10", "starting_structure": "a calculated one from the Open Quantum Materials Database"}, "ground_state": {"method": "r²SCAN+rVV10", "program": "dft", "energy_above_hull_meV_per_atom": 0, "magnetic_order": "antiferromagnetic"}, "notes_on_the_results": {"notes": ["Every transition is moved up by 1.01 eV, which makes the least direct gap 2.95 eV, as in HSE06. That is also its band gap, to within 0.02 eV.", "The transition across r²SCAN+rVV10's least direct gap is weak: its Kane energy 2|p|²/m is 0.05 eV, as a mean over polarisations (0.00 across c and 0.16 along c). The first transition at that point whose mean Kane energy is 1 eV or more lies 1.06 eV higher.", "Some polarisation reaches 1 per μm at 2.97 eV, and at 3.11 eV all of them do, a spread of 0.15 eV. By axis, it is first reached at 3.11 eV across c and 2.97 eV along c.", "Up to 10 eV, the mean ε₂, smoothed, has peaks of 5.9 at 5.0 eV, 7.4 at 5.9 eV, 9.1 at 6.8 eV and 9.1 at 7.7 eV.", "Sunlight (AM1.5G) offers 2.2 mA/cm² above the band gap of 2.94 eV, of which a film 500 nm thick on a mirror, with no reflection at its front, absorbs 1.7. With only the radiative loss of a perfect absorber with that gap, a film's efficiency would be 4.1%."]}, "run_times": {"this_property": ["HSE06 single point with band energies (20 atoms, 32 k-points, bands at 3 k-points, spin-polarised): 5.0 min on 16 vCPUs (AMD EPYC).", "r²SCAN+rVV10 single point with independent-particle optics, 2 runs (20 atoms, 108 k-points, spin-polarised): 24 s (1 k-point for the optics, 53 empty bands) and 6.3 min (99 empty bands) on 16 vCPUs.", "Together these used 3.1 vCPU-hours."]}}